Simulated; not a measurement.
{"formula": "ZnGa2Se4", "space_group": "I-4", "property": "relaxed structure and ground state", "method": {"name": "PBE+D3", "program": "dft", "in_general": "The crystal is relaxed with density functional theory in a plane-wave PAW code, using PBE+D3, with spin. That is PBE, a GGA functional, with the D3(BJ) correction for dispersion forces. DFT starts from a learned potential's guess (PET-MAD or PET-OMat) where that lies near the starting structure, and from the starting structure too where the guess goes far. A few collinear magnetic orders are tried wherever a moment survives, and the relaxation keeps the starting symmetry unless such an order lowers it. All this is at 0 K, for perfectly ordered crystals, without zero-point energy, spin–orbit coupling or a Hubbard U."}, "values": {"volume_Å3_per_atom": 23.71, "density_g_per_cm3": 5.21, "formation_energy_eV_per_atom": -0.624, "band_gap_eV": 1.51, "least_direct_gap_eV": 1.51, "magnetic_order": "none"}, "structure": {"cell": {"a": 5.519, "c": 10.897}, "sites": [["Zn", "2a", 0, 0, 0], ["Ga", "2b", 0, 0, 0.5], ["Ga", "2c", 0, 0.5, 0.25], ["Se", "8g", 0.2298, 0.2649, 0.6349]], "relaxed_in": "PBE+D3", "starting_structure": "a calculated one from the Materials Project", "before_relaxation": {"space_group": "I-4", "cell": {"a": 5.561, "c": 10.953}, "sites": [["Zn", "2a", 0, 0, 0], ["Ga", "2b", 0, 0, 0.5], ["Ga", "2c", 0, 0.5, 0.25], ["Se", "8g", 0.2357, 0.2572, 0.6322]]}}, "notes_on_the_results": {"notes": ["Relaxed ZnGa₂Se₄: space group I-4, 7 atoms in the primitive cell, 23.71 Å³ per atom, 5.21 g/cm³", "Neighbours: Zn has 4 Se at 2.46 Å [ZnSe₄ tetrahedron]. Ga1 has 4 Se at 2.43 Å [GaSe₄ tetrahedron]. Ga2 has 4 Se at 2.44 Å [GaSe₄ tetrahedron, angles 105 to 118°]. Se has 2 Ga at 2.43 and 2.44 Å and 1 Zn at 2.46 Å. The shortest Zn–Ga distance is 3.88 Å and Ga–Ga 3.88 Å.", "Formation energy: −0.624 eV per atom, from hcp Zn (space group P6_3/mmc), α-Ga (space group Cmce) and trigonal Se (space group P3_121).", "Magnetism: no moments survive from a start with parallel spins.", "Band gap (PBE+D3): 1.51 eV, direct, at Γ."]}, "run_times": {"this_calculation": ["PBE+D3 single point, 2 runs (7 atoms): 6 s (4×4×4 k-mesh, spin-polarised) and 6 s (245 k-points) on 4 vCPUs (AMD EPYC).", "PBE+D3 relaxation (7 atoms, 4×4×4 k-mesh, 6 steps): 6 s on 4 vCPUs (AMD EPYC).", "PBE+D3 single point with band energies, 2 runs (7 atoms, 4×4×4 k-mesh): 4 s (bands at 13 k-points) and 7 s (bands at 80 k-points) on 4 vCPUs (AMD EPYC).", "s-dftd3, D3 dispersion energies at several volumes (7 atoms): 1 s on 4 vCPUs (AMD EPYC).", "Together these used 2.0 vCPU-minutes."]}}